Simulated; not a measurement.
{"formula": "CeAu2In", "space_group": "Fm-3m", "property": "relaxed structure and formation energy", "method": {"name": "r²SCAN", "program": "dft", "known_error": "On alloys and other crystals with few anions or none in our tests, it missed measured formation enthalpies by 0.05 eV per atom and volumes by 1.5% on average."}, "notes": ["A learned potential took the relaxation's first steps, and DFT finished it. No distortion of lower symmetry was looked for, except any that an order of spins or orbitals brings, so the crystal may be unstable against one.", "The values with spin–orbit coupling rest on a further run, with no atom moved and the spins started along c. All the others leave it out.", "The hull is built from a list of measured and predicted phases of these elements, in the same method. Most of those were relaxed by a learned potential and then loosely by DFT, which in a few left the potential's cell as it was.", "In our tests the cohesive energies of 22 transition metals missed by 0.4 eV per atom on average, and a compound carries its elements' errors in proportion.", "The states at the Fermi level are averaged over about 0.1 eV.", "The formation energy is relative to fcc Ce, fcc Au and tetragonal In.", "Our list of phases has no other structure of this formula, so none was compared.", "r²SCAN leaves the 4f electron of trivalent Ce at the Fermi level, which can make an insulator a metal. A partly filled 4f shell has several states in r²SCAN, and a calculation can end in one that is up to 0.1 eV per atom above the lowest.", "r²SCAN can give a metal moments that are too large, or that the real one lacks, and can choose the wrong order.", "The moment on Ce is the spin alone, without the orbital moment, which opposes the spin and is usually larger."], "caution": "Some of these results are doubtful; see the notes after them.", "structure": {"cell": {"a": 7.119}, "sites": [["Ce", "4a", 0, 0, 0], ["Au", "8c", 0.25, 0.25, 0.25], ["In", "4b", 0.5, 0.5, 0.5]], "relaxed_in": "r²SCAN", "before_relaxation": {"source": "a measured one from the Crystallography Open Database", "space_group": "Fm-3m", "cell": {"a": 7.09}, "sites": [["Ce", "4a", 0, 0, 0], ["Au", "8c", 0.25, 0.25, 0.25], ["In", "4b", 0.5, 0.5, 0.5]]}}, "values": {"formation_energy_eV_per_atom": -0.729, "energy_above_hull_meV_per_atom": 1, "cohesive_energy_eV_per_atom": 4.03, "band_gap_eV": 0.0, "states_at_fermi_level_per_eV_per_atom": 0.58, "unenhanced_sommerfeld_coefficient_mJ_per_K2_per_mol_of_atoms": 1.37, "density_g_per_cm3": 11.94, "volume_Å3_per_atom": 22.55, "magnetic_order": "antiferromagnetic", "kind_of_order_is_decided_in_this_method": false, "net_moment_μB_per_formula_unit": 0.0, "formation_energy_with_spin_orbit_eV_per_atom": -0.73, "band_gap_with_spin_orbit_eV": 0.0, "states_at_fermi_level_with_spin_orbit_per_eV_per_atom": 0.64, "dimensions_of_bonding": 3, "is_polar": false, "nearest_neighbours_Å": {"Au–In": 3.08, "Ce–Au": 3.08}, "neighbours": {"Ce": "8 Au at 3.08 Å and 6 In at 3.56 Å", "Au": "4 Ce at 3.08 Å, 4 In at 3.08 Å and 6 Au at 3.56 Å", "In": "8 Au at 3.08 Å and 6 Ce at 3.56 Å"}, "lowest_mixture_of_other_formulas": [{"formula": "Ce4Au10In3", "space_group": "Cmce", "share_of_atoms": 0.671, "formation_energy_eV_per_atom": -0.732, "structure_is_by_analogy": true}, {"formula": "CeAuIn", "space_group": "P-62m", "share_of_atoms": 0.237, "formation_energy_eV_per_atom": -0.801, "structure_is_from": "the Materials Project"}, {"formula": "CeAu2In4", "space_group": "Pnma", "share_of_atoms": 0.092, "formation_energy_eV_per_atom": -0.526, "structure_is_from": "the Materials Project"}], "energy_above_that_mixture_meV_per_atom": 1}, "measured": ["Measured at an unlisted temperature: a = 7.090 Å (Physica B and C (Netherland) 130, 240, 1985; COD 1510379). The relaxed volume is 1.2% larger.", "Measured: volume 22.28 Å³/atom (diffraction)."], "notes_on_the_results": {"notes": ["One compound that might be among its lowest competing phases, Ce₂Au₃In₅ (space group Pnma, with 80 atoms in its primitive cell), went uncalculated, so the energy above the hull may be too low.", "The relaxed crystal is itself among the listed phases, one from the Materials Project, and the Materials Project or the COD lists a sample in its space group.", "The magnetic order is undecided, since the lowest states are too close to rank with confidence."]}, "run_times": {"relaxation_and_ground_state": ["r²SCAN single point, 5 runs: from 8 s (4 atoms, 8×8×8 k-mesh, light settings) to 38 s (8 atoms, 256 k-points, spin-polarised, light settings) on 4 vCPUs, summing to 1.7 min.", "r²SCAN single point, 3 runs (spin-polarised): from 35 s (16 atoms, 128 k-points, light settings) to 51 s (8 atoms, 1,372 k-points) on 16 vCPUs (AMD EPYC), summing to 2.0 min.", "r²SCAN relaxation (4 atoms, 432 k-points, spin-polarised, 5 steps): 50 s on 4 vCPUs (AMD EPYC).", "r²SCAN relaxation, 2 runs (4 atoms, spin-polarised, 4 steps): 28 s (13×13×13 k-mesh) and 44 s (14×14×14 k-mesh) on 16 vCPUs (AMD EPYC).", "r²SCAN single point with band energies (8 atoms, 1,372 k-points, bands at 138 k-points, spin-polarised): 45 s on 16 vCPUs (AMD EPYC).", "r²SCAN single point with density of states (8 atoms, 108 k-points, 864-point k-mesh for the density of states, spin-polarised): 16 s on 16 vCPUs (AMD EPYC).", "r²SCAN+SOC single point with density of states (8 atoms, 108 k-points, 864-point k-mesh for the density of states): 6.1 min on 16 vCPUs (AMD EPYC).", "Together these used 2.9 vCPU-hours."]}}